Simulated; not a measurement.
{"material": "amorphous Fe₆₂B₂₀Mo₁₀W₈", "nominal_atomic_percent": {"B": 20.0, "Fe": 62.0, "Mo": 10.0, "W": 8.0}, "how_its_cells_were_made": "The learned potential PET-OMat-S 1.0 cooled 4 melts of about 100 atoms (starting temperature 3500 to 3800 K) at 97 to 110 K/ps, with its pressure corrected to DFT's, to 45% of their starting temperature, and then to 300 K in a few ps. VASP, in r²SCAN at one k-point, with collinear spin from a ferromagnetic start, then relaxed each glass's atoms and volume at 0 K. So fast a quench leaves more disorder than a real glass has, and the composition may really crystallise or unmix.", "cell": "Number 2 of 3. One cell's values scatter about the glass's.", "atoms_in_the_cell": {"B": 20, "Fe": 62, "Mo": 10, "W": 8}, "structure": {"method": "A learned potential's quench, relaxed in r²SCAN by VASP.", "cubic_cell_side_angstrom": 10.413, "positions_angstrom": {"B": [[0.27, 1.34, 3.4], [7.6, 0.99, 9.08], [10.37, 5.63, 0.23], [8.79, 9.34, 5.54], [5.88, 7.32, 8.15], [4.68, 8.6, 5.32], [2.7, 9.42, 7.94], [1.86, 9.24, 3.97], [7.24, 5.21, 9.31], [0.03, 1.32, 0.06], [7.37, 2.24, 10.32], [4.75, 2.77, 8.58], [8.23, 5.96, 2.76], [3.54, 1.32, 5.52], [8.25, 7.6, 5.44], [2.84, 4.96, 2.9], [4.63, 4.59, 5.92], [7.4, 0.05, 5.8], [1.59, 8.86, 9.06], [1.4, 3.92, 6.0]], "Fe": [[3.9, 0.87, 7.85], [9.29, 5.07, 8.81], [8.83, 3.79, 6.41], [4.88, 2.64, 6.47], [8.46, 6.27, 0.69], [2.92, 7.56, 5.21], [5.58, 1.18, 9.97], [6.66, 7.45, 1.84], [7.81, 7.31, 9.1], [0.13, 7.31, 1.85], [9.24, 5.82, 4.65], [8.19, 0.46, 0.59], [0.12, 9.85, 2.69], [6.64, 8.94, 4.55], [5.48, 3.69, 4.09], [3.05, 3.35, 4.83], [4.35, 8.43, 1.15], [10.35, 2.83, 4.82], [5.16, 6.76, 6.23], [1.32, 5.4, 4.33], [4.11, 6.0, 1.43], [2.41, 7.22, 2.92], [3.43, 4.81, 9.75], [4.62, 8.97, 7.35], [6.62, 4.46, 5.9], [0.3, 0.11, 5.06], [5.25, 0.12, 5.63], [0.39, 9.63, 7.32], [4.82, 1.52, 3.82], [1.72, 1.21, 1.28], [8.31, 4.0, 0.42], [2.78, 3.29, 7.95], [10.0, 4.89, 2.24], [7.05, 2.08, 5.43], [3.96, 9.61, 3.65], [7.65, 6.08, 7.1], [3.26, 9.96, 9.98], [4.97, 7.5, 3.48], [6.89, 6.3, 4.37], [9.41, 7.67, 7.15], [9.26, 2.29, 9.22], [6.39, 0.64, 7.55], [5.8, 6.49, 10.2], [4.09, 5.56, 4.22], [0.14, 5.57, 6.66], [3.35, 2.25, 10.14], [1.68, 1.75, 6.33], [2.6, 9.82, 5.9], [8.69, 9.65, 8.69], [1.33, 5.62, 8.96], [2.03, 7.43, 0.27], [7.08, 8.69, 7.02], [2.35, 1.02, 3.73], [8.47, 8.63, 0.68], [0.35, 3.32, 7.68], [3.93, 3.26, 2.04], [1.63, 7.62, 7.31], [10.24, 7.47, 9.39], [2.26, 9.34, 1.9], [1.78, 5.33, 1.27], [4.12, 0.69, 1.58], [5.23, 5.04, 7.98]], "Mo": [[2.82, 5.5, 6.72], [5.68, 3.85, 10.37], [7.08, 3.11, 8.21], [3.74, 7.31, 8.93], [6.23, 5.04, 2.18], [0.31, 9.61, 0.2], [6.4, 9.96, 2.15], [9.08, 1.13, 6.88], [8.65, 8.18, 3.29], [0.3, 7.95, 4.91]], "W": [[8.07, 3.74, 3.63], [1.4, 0.99, 8.78], [8.43, 0.62, 3.78], [0.86, 3.44, 10.32], [1.42, 3.24, 2.71], [9.51, 2.23, 1.81], [6.61, 2.2, 2.02], [6.13, 9.18, 9.66]]}}, "density": {"method": "The volume that VASP's r²SCAN gave after the learned potential's quench.", "known_error": "Against 31 measured amorphous metals it was 3% high on average, and its root-mean-square error in a change was 9%.", "g_per_cm3": 8.98}}